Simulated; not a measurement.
{"series": "Responses to fields and strains: Fluorite oxides with 6 Nd on cation sites and 3 anion vacancies, in a cell of 32 formula units, stress-free", "what_changes": "the host", "about": "These values are gathered from the members' own records, and the series may have further members that aren't given here. A pair of members is compared in the methods that have both. The methods disagree on it if two put it in opposite orders, each by more than any stated margin, and it's otherwise too close to tell if one is within that margin. Signs are counted likewise. A percentage is null where the mean size is within the margin. Agreement between methods doesn't show that they're right.", "quantities": [{"quantity": "the polar phase's mean static permittivity", "methods_and_checks": ["DFT, for one domain at 0 K, from structures that the learned potential PET-MAD proposed. Each functional has its own relaxations. Against measurements, the static permittivity of stress-free cells in r²SCAN+rVV10 had errors of −31 to +145% (8 values) in HfO2 and its alloys and −11 to +27% (6 values) in ZrO2 and its alloys."], "members": [{"member": "Hf0.5Zr0.5O2", "note": "In every method the polar cell lies 44 to 45% of the way from the pure phase to the tetragonal phase, so its piezoelectric constants can be far from an undistorted one's.", "r²SCAN+rVV10": 26.3, "r²SCAN": 25.9}, {"member": "HfO2", "note": "In every method the polar cell lies 30 to 34% of the way from the pure phase to the tetragonal phase, so its piezoelectric constants can be far from an undistorted one's.", "r²SCAN+rVV10": 22.9, "r²SCAN": 23.9, "PBEsol": 24.5, "LDA": 22.9, "HSE06": 23.2}, {"member": "ZrO2", "note": "No value in r²SCAN+rVV10. It relaxed to a structure nearer to the tetragonal phase."}], "agreement": {"margin": 0.3, "all methods": {"on_each_member's_sign": {"agree": 2, "disagree": 0}, "on_each_pair's_order": {"agree": 1, "disagree": 0}}, "r²SCAN against r²SCAN+rVV10": {"on_each_member's_sign": {"agree": 2, "disagree": 0}, "on_each_pair's_order": {"agree": 1, "disagree": 0}, "mean_difference": 0.3, "mean_absolute_difference_as_percent_of_the_mean_size": 2.8, "mean_absolute_difference_in_changes_between_members_as_percent_of_their_mean_size": 41.2}}}, {"quantity": "the polar phase's e33, in C/m²", "methods_and_checks": ["DFT, for one domain at 0 K, from structures that the learned potential PET-MAD proposed. Each functional has its own relaxations. Signs are for an axis along the polarisation, as counted from the fluorite structure. This quantity wasn't checked against measurements in HfO2 or ZrO2."], "members": [{"member": "Hf0.5Zr0.5O2", "note": "In every method the polar cell lies 44 to 45% of the way from the pure phase to the tetragonal phase, so its piezoelectric constants can be far from an undistorted one's.", "r²SCAN": -0.17}, {"member": "HfO2", "note": "In every method the polar cell lies 30 to 34% of the way from the pure phase to the tetragonal phase, so its piezoelectric constants can be far from an undistorted one's.", "r²SCAN": -0.73, "PBEsol": -0.76, "LDA": -0.83, "HSE06": -0.73}, {"member": "ZrO2", "note": "No value in r²SCAN+rVV10. It relaxed to a structure nearer to the tetragonal phase."}]}, {"quantity": "the polar phase's d33 with its plane clamped, in pm/V", "methods_and_checks": ["DFT, for one domain at 0 K, from structures that the learned potential PET-MAD proposed. Each functional has its own relaxations. Signs are for an axis along the polarisation, as counted from the fluorite structure. This quantity wasn't checked against measurements in HfO2 or ZrO2."], "members": [{"member": "Hf0.5Zr0.5O2", "note": "In every method the polar cell lies 44 to 45% of the way from the pure phase to the tetragonal phase, so its piezoelectric constants can be far from an undistorted one's.", "r²SCAN": -0.42}, {"member": "HfO2", "note": "In every method the polar cell lies 30 to 34% of the way from the pure phase to the tetragonal phase, so its piezoelectric constants can be far from an undistorted one's.", "r²SCAN": -2.1, "PBEsol": -2.25, "LDA": -2.33, "HSE06": -2.05}, {"member": "ZrO2", "note": "No value in r²SCAN+rVV10. It relaxed to a structure nearer to the tetragonal phase."}]}, {"quantity": "the tetragonal phase's mean static permittivity", "methods_and_checks": ["DFT, for one domain at 0 K, from structures that the learned potential PET-MAD proposed. Each functional has its own relaxations. Against measurements, the static permittivity of stress-free cells in r²SCAN+rVV10 had errors of −31 to +145% (8 values) in HfO2 and its alloys and −11 to +27% (6 values) in ZrO2 and its alloys."], "members": [{"member": "Hf0.5Zr0.5O2", "note": "In r²SCAN+rVV10 it's nearer to the cubic phase than to the tetragonal one. In every method the tetragonal cell has distorted with the cell's own period, and only 31 to 37% of the Hf and Zr that could have eight bonds keep them. That can halve its permittivity. In r²SCAN+rVV10 the tetragonal cell would deform if it were wholly free, so its permittivity is only that of a held cell. The other methods weren't tested for that.", "PBEsol": 30.0, "LDA": 27.0, "HSE06": 29.7}, {"member": "HfO2", "note": "In r²SCAN+rVV10 it's nearer to the cubic phase than to the tetragonal one. In every method the tetragonal cell has distorted with the cell's own period, and only 31 to 37% of the Hf and Zr that could have eight bonds keep them. That can halve its permittivity.", "r²SCAN+rVV10": 29.1, "r²SCAN": 28.4, "PBEsol": 31.7, "LDA": 28.2, "HSE06": 27.6}, {"member": "ZrO2", "note": "In r²SCAN+rVV10 it's nearer to the cubic phase than to the tetragonal one. In every method the tetragonal cell has distorted with the cell's own period, and only 37 to 43% of the Hf and Zr that could have eight bonds keep them. That can halve its permittivity.", "r²SCAN+rVV10": 33.4, "r²SCAN": 33.6, "PBEsol": 34.4, "LDA": 38.9, "HSE06": 31.7}]}, {"quantity": "the monoclinic phase's mean static permittivity", "methods_and_checks": ["DFT, for one domain at 0 K, from structures that the learned potential PET-MAD proposed. Each functional has its own relaxations. Against measurements, the static permittivity of stress-free cells in r²SCAN+rVV10 had errors of −31 to +145% (8 values) in HfO2 and its alloys and −11 to +27% (6 values) in ZrO2 and its alloys."], "members": [{"member": "Hf0.5Zr0.5O2", "note": "Its own record lists a doubt. Of two searches for the stress-free monoclinic phase, before any neutral vacancy was added, the less distorted cell was kept, which lay 18% of the way to another phase or variant. The other, at 26%, was 4 meV per formula unit lower in r²SCAN+rVV10.", "r²SCAN+rVV10": 18.9, "r²SCAN": 19.3, "PBEsol": 19.5, "LDA": 18.5, "HSE06": 18.5}, {"member": "HfO2", "r²SCAN+rVV10": 18.5, "r²SCAN": 18.7, "PBEsol": 19.2, "LDA": 18.4, "HSE06": 17.9}, {"member": "ZrO2", "r²SCAN+rVV10": 20.9, "r²SCAN": 21.1, "PBEsol": 21.4, "LDA": 20.3, "HSE06": 20.2}], "agreement": {"all methods": {"on_each_member's_sign": {"agree": 3, "disagree": 0}, "on_each_pair's_order": {"agree": 2, "disagree": 0, "too_close_to_tell": 1}}, "r²SCAN against r²SCAN+rVV10": {"on_each_member's_sign": {"agree": 3, "disagree": 0}, "on_each_pair's_order": {"agree": 3, "disagree": 0}, "mean_difference": 0.267, "mean_absolute_difference_as_percent_of_the_mean_size": 1.4, "mean_absolute_difference_in_changes_between_members_as_percent_of_their_mean_size": 8.3}, "PBEsol against r²SCAN+rVV10": {"on_each_member's_sign": {"agree": 3, "disagree": 0}, "on_each_pair's_order": {"agree": 3, "disagree": 0}, "mean_difference": 0.6, "mean_absolute_difference_as_percent_of_the_mean_size": 3.1, "mean_absolute_difference_in_changes_between_members_as_percent_of_their_mean_size": 8.3}, "LDA against r²SCAN+rVV10": {"on_each_member's_sign": {"agree": 3, "disagree": 0}, "on_each_pair's_order": {"agree": 2, "disagree": 0, "too_close_to_tell": 1}, "mean_difference": -0.367, "mean_absolute_difference_as_percent_of_the_mean_size": 1.9, "mean_absolute_difference_in_changes_between_members_as_percent_of_their_mean_size": 20.8}, "HSE06 against r²SCAN+rVV10": {"on_each_member's_sign": {"agree": 3, "disagree": 0}, "on_each_pair's_order": {"agree": 3, "disagree": 0}, "mean_difference": -0.567, "mean_absolute_difference_as_percent_of_the_mean_size": 2.9, "mean_absolute_difference_in_changes_between_members_as_percent_of_their_mean_size": 12.5}}}]}